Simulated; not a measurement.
{"formula": "La6NiGe2S14", "space_group": "P3", "property": "refractive index and optical absorption", "method": {"name": "r²SCAN by independent particles, moved to HSE06's gap, without excitons, local fields, phonons or spin–orbit coupling", "program": "dft", "known_error": "We have no test on magnets, and in our tests on 54 other crystals with direct gaps over 1.2 eV, it missed the refractive index measured below the gap by 3% on average."}, "notes": ["In a magnet one shift for all transitions is crude, and those within an ion's own shell, which colour many such crystals, are missing. r²SCAN misplaces the f levels of La, so the transitions from or to them are unreliable.", "HSE06 can open a false gap in a magnetic chalcogenide, pnictide or intermetallic compound of V, Cr, Fe, Co or Ni that is really a metal, or make a real gap far too wide: in one of our tests three times the measured one.", "The onsets share the error of HSE06's gap. In our tests on 44 magnetic insulators of 3d metals, HSE06 missed the measured gap, mostly an edge of absorption, by 0.7 eV on average, and was usually too wide.", "The remaining notes are on the crystal's structure and ground state.", "r²SCAN can choose the wrong magnetic order, or give one to a crystal that really has none."], "caution": "The crystal's structure or ground state is in some doubt; see the notes after the results.", "values": {"refractive_index_at_long_wavelengths": 2.47, "electronic_permittivity": 6.12, "refractive_index_at_589_nm": 2.61, "refractive_index_at_589_nm_by_polarisation": {"across c": 2.62, "along c": 2.59}, "birefringence_at_long_wavelengths": 0.021, "birefringence_at_589_nm": 0.026, "abbe_number": 14, "onset_of_direct_absorption_at_1_per_μm_eV": 3.01, "onset_above_band_gap_eV": 0.23, "onset_of_direct_absorption_at_10_per_μm_eV": 3.75, "direct_absorption_at_589_nm_per_μm": 0, "efficiency_of_an_ideal_solar_cell_0.5_μm_thick_by_direct_absorption_percent": 4.4}, "structure": {"cell": {"a": 10.337, "c": 5.851}, "sites": [["La", "3d", 0.1253, 0.3553, 0], ["La", "3d", 0.3545, 0.2277, 0.5008], ["Ni", "1a", 0, 0, 0.2329], ["Ge", "1b", "1/3", "2/3", 0.5802], ["Ge", "1c", "2/3", "1/3", 0.0862], ["S", "1b", "1/3", "2/3", 0.2082], ["S", "1c", "2/3", "1/3", 0.7137], ["S", "3d", 0.0857, 0.2374, 0.4669], ["S", "3d", 0.1074, 0.5869, 0.7278], ["S", "3d", 0.2378, 0.155, 0.0029], ["S", "3d", 0.5226, 0.1071, 0.2328]], "relaxed_in": "r²SCAN", "starting_structure": "a guess, made by putting other elements into another crystal's structure, and relaxing or resizing it with learned potentials"}, "ground_state": {"method": "r²SCAN", "program": "dft", "energy_above_hull_meV_per_atom": 0, "magnetic_order": "ferromagnetic", "kind_of_order_is_decided_in_this_method": false}, "notes_on_the_results": {"notes": ["Every transition is moved up by 0.99 eV, which makes the least direct gap 2.90 eV, as in HSE06. The band gap in HSE06 is 2.78 eV, and without phonons nothing is absorbed between the two.", "The transition across r²SCAN's least direct gap, at Γ, is weak: its Kane energy 2|p|²/m is 0.10 eV, as a mean over polarisations (0.15 across c and 0.00 along c). That is summed over the 2 transitions within about 0.03 eV of the lowest. The first transition at that point whose mean Kane energy is 1 eV or more lies 1.10 eV higher.", "The polarisations' onsets lie close together: their spread, from where one reaches 1 per μm to where all do, is 0.06 eV.", "Up to 10 eV, the mean ε₂, smoothed, has a peak of 9.6 at 7.2 eV.", "Sunlight (AM1.5G) offers 3.2 mA/cm² above the band gap of 2.78 eV, of which a film 500 nm thick on a mirror, with no reflection at its front, absorbs 1.9 by direct transitions. With only the radiative loss of a perfect absorber with that gap, a film's efficiency would be 4.4%.", "The remaining notes are on the crystal's structure and ground state.", "The magnetic order is undecided, since the lowest states are too close to rank with confidence.", "The gap depends on the order: in r²SCAN and on the same k-points, another state, with opposed spins and no net moment, has a gap that is 0.11 eV wider.", "Without a U, the gap in r²SCAN of a compound with moments on an open d shell can be several times too narrow."]}, "run_times": {"this_property": ["HSE06 single point (23 atoms, 16 k-points, spin-polarised): 57 s on 16 vCPUs (AMD EPYC).", "r²SCAN single point with independent-particle optics, 2 runs (23 atoms, 128 k-points, spin-polarised): 2.9 min (1 k-point for the optics, 116 empty bands) and 29 min (177 empty bands) on 16 vCPUs (AMD EPYC).", "Together these used 8.8 vCPU-hours."]}}